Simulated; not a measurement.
{"material": "amorphous Mo₆₂B₂₈Si₁₀", "nominal_atomic_percent": {"B": 28.0, "Mo": 62.0, "Si": 10.0}, "how_its_cells_were_made": "The learned potential PET-MAD-S 1.6 cooled 6 melts of about 100 atoms (starting temperature 3600 to 3900 K) at 99 to 110 K/ps, with its pressure corrected to DFT's, to 45% of their starting temperature, and then to 300 K in a few ps. VASP, in r²SCAN at one k-point, without spin, then relaxed each glass's atoms and volume at 0 K. So fast a quench leaves more disorder than a real glass has, and the composition may really crystallise or unmix.", "cells": 6, "density": {"method": "The volume that VASP's r²SCAN gave after the learned potential's quench.", "known_error": "Against 31 measured amorphous metals it was 3% high on average, and its root-mean-square error in a change was 9%.", "g_per_cm3": 8.46}, "resistivity": {"method": "Calculated by the Kubo–Greenwood formula, in r²SCAN without spin, by our plane-wave PAW DFT code, at 500 eV on a shifted 3×3×3 mesh. The formula's delta function is broadened to a half-width of 0.1 eV at 1/e of its height. The cells' conductivities are averaged over the axes and then over the cells. The structure is VASP's relaxed one, with no thermal motion, so the temperature enters only by the Fermi function. Spin–orbit coupling, localisation beyond the cell, and a real sample's impurities, voids and surfaces are left out.", "known_error": "It narrowly missed our bar on 93 measured amorphous metals with under 40% of Mn, Fe and Co. It was about 10% low on average, and the root-mean-square error of the logarithm was 26% (32% among films), against 53% for one constant. By a split made afterwards, the 71 that are based on transition metals give 21% against 28%, with 83% of clearly different pairs in the right order, where our bar is 85%. All ten that measure over 300 µΩ cm came out at 0.4 to 0.7 of that. Only one of the 93 held nitrogen, and none was a boride or phosphide of an early transition metal.", "numerical_tests": "In tests on other cells, a 4×4×4 mesh moved seven resistivities by −2 to +7%. In PBEsol, 200 atoms moved three glasses' by about 1%, and raised a better conductor's by 19%. Our own sum on VASP's matrix elements agreed within 3% in three cells, in r²SCAN and PBEsol.", "cautions": ["Some of these results are doubtful; see the notes after them."], "at_300_k_microohm_cm": 156.0, "its_standard_error_over_the_cells": 5.0, "by_cell_microohm_cm": {"1": 167.0, "2": 155.0, "3": 174.0, "4": 150.0, "5": 151.0, "6": 145.0}, "at_other_broadenings_microohm_cm": {"0.05 eV": 168.0, "0.2 eV": 148.0, "0.4 eV": 140.0}, "notes_on_the_results": {"cautions": ["In cells 1, 2 and 5, the program found no broadening at which the conductivity is level at 300 K.", "Among the checked alloys that were calculated at 100 to 200 µΩ cm, one constant did as well as this method (22%), so a small difference from another such alloy may not be real."]}}, "thermal_conductivity": {"method": "The electrons' part is from the same Kubo–Greenwood sums, in r²SCAN without spin, by our plane-wave PAW DFT code. The vibrations' part is by the harmonic theory of Allen and Feldman, in r²SCAN without spin, by our plane-wave PAW DFT code. That relaxed the atoms of cells 1 and 2 again, and found the force constants by perturbation theory, at 500 eV and Γ with the levels smeared by 0.2 eV. They were interpolated to 4×4×4 wavevectors, and the theory's delta function was given a standard deviation of 0.74 meV. The structure is frozen at every temperature. Anharmonicity and the long free paths of sound waves are left out.", "known_error": "It failed our check on 17 totals from laboratories, with a root-mean-square error of the logarithm of 44%, against 42% for a guess from one resistivity for all. Without one paper's three Fe–Sn films, whose values are indirect, those are 27 and 39%. By a split made afterwards, the seven non-magnetic ones, all bulk glasses of Zr or Pd, give 9 and 15%, but are too few to judge by. The electrons' part has the resistivity's error. In five non-magnetic glasses the vibrations' part was 0.4 to 0.8 of what the measured total leaves after the Wiedemann–Franz law. Only room temperature was compared.", "total_at_300_k_w_per_m_k": 5.42, "electrons_part_at_300_k_w_per_m_k": 4.75, "their_lorenz_number_v2_per_k2": 2.47e-08, "vibrations_part_at_300_k_w_per_m_k": 0.67, "total_by_temperature_w_per_m_k": {"100 K": 2.05, "150 K": 2.93, "200 K": 3.76, "250 K": 4.59, "300 K": 5.42, "400 K": 7.1, "500 K": 8.81, "600 K": 10.5}}, "thermopower": {"method": "The same Kubo–Greenwood sums, in r²SCAN without spin, by our plane-wave PAW DFT code.", "known_error": "It isn't converged in the mesh or the broadening, and halving or doubling that flipped its sign in about a third of 270 alloys. In three papers' nine glasses, eight of them based on Ca or Ga, its sign was right, and its root-mean-square error was 4 µV/K, against 6 for guessing zero. It didn't follow their changes with composition.", "at_300_k_microvolt_per_k": -2.7, "its_standard_error_over_the_cells": 1.0, "at_other_broadenings_microvolt_per_k": {"0.05 eV": -1.9, "0.2 eV": -1.7}}, "density_of_states": {"method": "Our sums over the same levels, in r²SCAN without spin, by our plane-wave PAW DFT code, each broadened by exp(−x²/s²) with s = 0.15 eV, and counting both spins.", "known_error": "It wasn't checked against measurements. A measured Sommerfeld coefficient is larger than the bare one, by the electrons' coupling to vibrations and spins.", "at_the_fermi_level_per_ev_and_atom": 0.51, "bare_sommerfeld_coefficient_mj_per_k2_and_mole_of_atoms": 1.2, "by_depth_below_the_fermi_level_per_ev_and_atom": {"0.5 eV": 0.55, "1 eV": 0.61, "1.5 eV": 0.69, "2 eV": 0.76, "2.5 eV": 0.85, "3 eV": 0.86, "3.5 eV": 0.84, "4 eV": 0.78, "4.5 eV": 0.69, "5 eV": 0.56, "5.5 eV": 0.46, "6 eV": 0.36, "6.5 eV": 0.11, "7 eV": 0.14, "7.5 eV": 0.14, "8 eV": 0.18}}, "thermodynamics": {"method": "Our harmonic sums over the modes of cells 1 and 2, in r²SCAN without spin, by our plane-wave PAW DFT code, at constant volume and with no part for electrons or spins.", "known_error": "They weren't checked against measurements. They leave out anharmonicity, expansion, the glass transition and the configurational entropy.", "heat_capacity_j_per_g_k": {"100 K": 0.157, "150 K": 0.223, "200 K": 0.266, "250 K": 0.296, "300 K": 0.316, "400 K": 0.34, "500 K": 0.354, "600 K": 0.362}, "vibrational_entropy_at_300_k_j_per_k_and_mole_of_atoms": 23.6, "zero_point_energy_mev_per_atom": 54.6}, "run_times": ["r²SCAN ground state and Kubo–Greenwood sums in our DFT code, 6 runs (100 atoms): 125 to 165 s each on 16 vCPUs (AMD EPYC).", "r²SCAN relaxation, perturbation theory and Allen–Feldman sums in our DFT code, 2 runs (100 atoms): 465 to 473 s each on 16 vCPUs (AMD EPYC)."]}